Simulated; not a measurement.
{"formula": "K2NaCoF6", "space_group": "Immm", "property": "Bader charges", "method": {"name": "r²SCAN+U (U = 2.3 eV on Co), with Bader's analysis of the density", "program": "our DFT code", "known_error": "In our tests on over 100 crystals, our DFT code's and VASP's mean charges of an element differed by 0.01 e in the median, and by about 0.3 e at most, in perchlorates, where our DFT code's match a calculation with all the electrons."}, "notes": ["A Bader charge is not an oxidation state: in a salt it's usually smaller, and in an alloy it also counts how the atoms share the space.", "Our own script averages the atoms' charges, and gives any maximum of the density on a bond between two like atoms of a non-metal or metalloid to those atoms.", "The remaining notes are on the crystal's structure and ground state.", "In our tests on five chlorides and bromides, the gap in r²SCAN with a U was up to 1.5 eV too narrow. We have tested no fluoride, whose gap may be several eV too narrow.", "r²SCAN+U can choose the wrong magnetic order, or give one to a crystal that really has none.", "With a U, an order of the d orbitals can distort a crystal far more than it really does."], "values": {"mean_charges_e": {"K": 0.9, "Na": 0.9, "Co": 1.99, "F": -0.78}, "mean_basin_volumes_Å3": {"K": 18.8, "Na": 7.3, "Co": 7.0, "F": 14.7}}, "structure": {"cell": {"a": 5.777, "b": 5.849, "c": 8.296}, "sites": [["K", "4i", 0, 0, 0.2501], ["Na", "2b", 0, 0.5, 0.5], ["Co", "2d", 0.5, 0, 0.5], ["F", "4j", 0.5, 0, 0.2664], ["F", "8n", 0.2294, 0.2667, 0]], "relaxed_in": "r²SCAN+U (U = 2.3 eV on Co)", "starting_structure": "a calculated one from the Materials Project"}, "ground_state": {"method": "r²SCAN+U", "program": "our DFT code", "energy_above_hull_meV_per_atom": 0, "magnetic_order": "antiferromagnetic"}, "notes_on_the_results": {"notes": ["The remaining notes are on the crystal's structure and ground state.", "The crystal's relaxation began in space group Fm-3m with 10 atoms in the primitive cell, and didn't keep that symmetry."]}, "run_times": {"this_property": ["Our DFT code, r²SCAN+U single point with Bader charges (20 atoms, 150 k-points, spin-polarised): 44 s on 16 vCPUs (Intel Xeon)."]}}